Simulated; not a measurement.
{"formula": "V3MnPd12", "space_group": "P4/mmm", "property": "Bader charges", "method": {"name": "r²SCAN, with Bader's analysis of the density", "program": "our DFT code", "known_error": "In our tests on over 100 crystals, our DFT code's and VASP's mean charges of an element differed by 0.01 e in the median, and by about 0.3 e at most, in perchlorates, where our DFT code's match a calculation with all the electrons."}, "notes": ["A Bader charge is not an oxidation state: in a salt it's usually smaller, and in an alloy it also counts how the atoms share the space.", "Our own script averages the atoms' charges, and gives any maximum of the density on a bond between two like atoms of a non-metal or metalloid to those atoms.", "Electrons between the atoms, as in an electride, count as an atom's unless the density has a maximum there.", "The remaining notes are on the crystal's structure and ground state.", "r²SCAN can give a metal moments that are too large, or that the real one lacks, and can choose the wrong order."], "caution": "The crystal's structure or ground state is in some doubt; see the notes after the results.", "structure": {"cell": {"a": 3.865, "c": 15.696}, "sites": [["V", "1a", 0, 0, 0], ["V", "2g", 0, 0, 0.2534], ["Mn", "1b", 0, 0, 0.5], ["Pd", "1c", 0.5, 0.5, 0], ["Pd", "1d", 0.5, 0.5, 0.5], ["Pd", "2h", 0.5, 0.5, 0.2476], ["Pd", "4i", 0, 0.5, 0.1238], ["Pd", "4i", 0, 0.5, 0.3708]], "relaxed_in": "r²SCAN", "starting_structure": "a calculated one from the Alexandria database"}, "values": {"mean_charges_e": {"V": 1.29, "Mn": 0.95, "Pd": -0.4}, "mean_basin_volumes_Å3": {"V": 10.1, "Mn": 11.1, "Pd": 16.1}}, "ground_state": {"method": "r²SCAN", "program": "our DFT code", "energy_above_hull_meV_per_atom": 8, "magnetic_order": "ferrimagnetic"}, "notes_on_the_results": {"notes": ["The remaining notes are on the crystal's structure and ground state.", "In its magnetic order, a distortion shifts atoms by up to 0.02 Å, which is averaged out in the structure that is given."]}, "run_times": {"this_property": ["Our DFT code, r²SCAN single point with Bader charges (32 atoms, 400 k-points, spin-polarised): 3.0 min on 16 vCPUs (AMD EPYC)."]}}